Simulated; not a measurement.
{"material": "amorphous SiO₂/largely crystalline HfO₂ with an oxide layer of 50% Ra and 50% Th", "family": "dipole layers between amorphous silica and largely crystalline hafnia", "design": {"dopant": "Ra", "codopant": "Th", "share": 50}, "added_cations_1e14_per_cm2": {"Ra": 3.63, "Th": 3.63}, "method": "Learned potentials made this structure. NEP89 quenched the two films, and PET-MAD relaxed them, and then, with every mass set to 25 u, melted the middle of the stack at 5000 K, held it at 3200 K for 4.5 ps, cooled it to 1400 K in 9 ps and then to 100 K, and relaxed it. r²SCAN at 500 eV (PAW, Γ point, dipole correction) then relaxed it for up to 12 steps, towards 0.12 eV/Å. Atoms tagged 0 stayed where the potentials put them, and those tagged 2 moved as one body. The undoped stacks' and crystalline oxides' values were calculated beforehand in the DFT code, with the same PAW files. A threshold shift is the vacuum step of a blank, which is the same stack with a layer of HfO₂, less this stack's.", "check_against_measurements": "This method missed its check: for six elements, differences between mean shifts were 0.32 V off, where 0.25 was allowed and predicting no change gives 0.44. That supports a large change's direction, and not its size. The other quantities are unchecked. No measured shift was compared for Ra. No measured shift was compared for Th.", "limits": "There is no silicon channel, gate metal or fixed charge, and the layer was put at the interface by hand. The potentials have no explicit long-range electrostatics. PET-MAD's energies favour large dipoles more than r²SCAN's do, so it probably exaggerates differences between layers. The slab's free faces can set its gap. The melt's height is fixed by an assumed volume for each oxide, which the added thickness mostly repeats.", "note": "This is one small glass. Its step scatters from glass to glass by 0.6 to 1.2 V, depending on the layer, so only the mean of many is a prediction. A state's shares are as the DFT code divides it among the atoms, and another division would give other shares.", "zero_of_the_shifts": "The blank only adds HfO₂ to HfO₂, which should shift nothing, yet its vacuum step lies 0.26 ± 0.05 V from that of the stack with no layer, for an unknown cause. So the zero of these shifts is unsure by about that much, and those from the blank were mostly more negative than the measured ones.", "threshold_shift_of_all_cells_V": {"mean": -0.759, "standard_error": 0.076, "cells": 128, "mean_from_the_stack_with_no_layer": -0.494}, "r2SCAN": {"vacuum_step_hafnia_less_silica_eV": -0.731, "slab_gap_eV": 3.428, "highest_filled_state_shares": {"Si": 0.0, "O": 0.95, "Hf": 0.04, "Ra": 0.0, "Th": 0.0}, "lowest_empty_state_shares": {"Si": 0.02, "O": 0.53, "Hf": 0.05, "Ra": 0.32, "Th": 0.08}, "threshold_shift_V": -0.662, "largest_force_left_eV_per_angstrom": 0.075, "dopants": {"Ra": {"effective_coordination_number": 6.03, "oxygen_bond_angstrom": 2.861, "share_of_its_oxygens_on_Si": 0.57, "share_of_its_oxygens_on_Hf": 0.57}, "Th": {"effective_coordination_number": 5.19, "oxygen_bond_angstrom": 2.293, "share_of_its_oxygens_on_Si": 0.61, "share_of_its_oxygens_on_Hf": 0.48}}, "Si_O_Si_bridges": 39, "oxygens_on_one_Si": 18, "O_O_bonds": 0}, "structure_from_the_learned_potentials": {"cell_angstrom": [10.5, 10.5, 30.0], "elements": "Si O O O O O O O O O Si Si O Si O O O O O Si O O Si Si Si O O Si O O O O O Si Si Si Si O O O Si O Si O O Si O Si O O O O O O O Si Si O O Si O Si Si O O Si O O O O O Si Hf Hf O Hf Hf O O O Hf O Hf O O O O O O O O O O O Hf Hf O O O O O O O O O O O Hf O O O Hf O Hf Hf O Hf O O Hf O Hf Hf O O Hf O O Hf O O Hf Hf O Hf O O O Hf O Hf O O Hf O O O Ra Ra Th O Ra Th Th O O Th O Ra O O O O O", "tags": "01001000000011111010000110011010001111010101011010101011001001100001111011121212221222222221112211222112122112121211121212221112211121211112122111111111111111111111", "positions_angstrom": [[1.001, 0.464, 6.273], [0.612, 9.144, 9.954], [0.733, 9.462, 5.646], [10.414, 1.648, 5.931], [1.996, 7.636, 11.424], [9.079, 9.995, 8.61], [3.467, 5.588, 7.485], [7.79, 6.24, 5.285], [2.524, 7.428, 5.66], [0.857, 7.606, 7.598], [3.625, 1.691, 6.737], [9.263, 5.832, 5.868], [9.303, 1.067, 12.254], [3.412, 6.944, 15.353], [7.108, 7.416, 16.398], [7.314, 2.248, 14.472], [4.975, 4.602, 10.601], [1.061, 4.887, 7.834], [3.588, 3.99, 20.998], [0.24, 6.236, 8.228], [2.949, 3.075, 7.223], [9.174, 3.035, 7.964], [0.988, 7.881, 5.995], [6.381, 5.542, 10.474], [1.959, 3.731, 11.174], [4.939, 6.402, 5.337], [7.831, 2.153, 5.907], [9.751, 2.014, 11.042], [0.16, 6.516, 9.826], [4.55, 7.909, 7.417], [5.151, 2.165, 9.913], [6.599, 3.22, 7.964], [0.977, 0.293, 7.879], [2.572, 4.368, 8.097], [6.022, 1.854, 13.641], [0.063, 10.365, 9.103], [7.37, 8.698, 15.408], [7.538, 9.211, 10.517], [10.41, 6.859, 5.275], [4.889, 8.511, 12.253], [3.802, 6.824, 6.452], [8.39, 2.58, 10.299], [9.294, 2.764, 6.341], [7.567, 4.838, 9.655], [5.089, 1.95, 6.069], [4.647, 10.08, 12.096], [2.49, 4.092, 9.674], [7.906, 3.385, 8.942], [0.424, 3.178, 11.433], [3.947, 0.714, 7.97], [3.4, 0.05, 12.99], [9.305, 6.053, 7.492], [0.121, 1.191, 9.986], [6.349, 5.993, 7.447], [6.253, 9.728, 16.046], [4.725, 3.066, 11.16], [7.565, 9.588, 8.941], [6.233, 4.165, 5.51], [9.914, 7.985, 12.0], [6.339, 5.727, 5.84], [6.504, 0.295, 8.715], [5.003, 0.7, 9.228], [0.511, 7.794, 10.826], [2.498, 0.951, 5.825], [7.126, 8.416, 7.922], [6.422, 2.822, 6.378], [9.533, 4.225, 5.615], [6.538, 6.013, 11.976], [5.688, 6.869, 9.702], [2.137, 5.006, 12.126], [4.49, 10.295, 10.471], [5.906, 7.376, 8.152], [2.037, 2.63, 20.593], [8.755, 2.733, 20.675], [10.468, 1.624, 20.717], [8.857, 6.96, 24.296], [5.49, 8.192, 20.563], [1.853, 8.214, 22.712], [3.594, 9.341, 20.978], [1.856, 0.239, 22.907], [3.606, 9.626, 23.196], [5.356, 8.214, 22.714], [7.19, 5.43, 19.456], [0.109, 5.81, 24.72], [3.606, 3.003, 24.667], [8.856, 5.487, 22.91], [0.106, 8.25, 24.669], [5.354, 2.963, 22.71], [7.102, 3.002, 24.666], [7.105, 8.252, 24.671], [3.607, 0.563, 24.72], [3.637, 6.813, 20.655], [1.784, 1.256, 18.929], [7.133, 6.811, 20.871], [3.606, 4.375, 23.195], [0.106, 9.624, 23.198], [5.569, 4.102, 18.989], [3.812, 8.528, 15.513], [0.106, 3.001, 24.665], [7.105, 0.562, 24.725], [1.856, 2.964, 22.711], [7.134, 9.291, 21.117], [0.13, 4.112, 21.022], [3.607, 5.812, 24.723], [5.755, 6.847, 18.795], [8.855, 8.214, 22.714], [5.358, 0.238, 22.906], [0.025, 0.075, 19.441], [3.878, 1.527, 20.241], [5.355, 5.489, 22.907], [0.057, 6.822, 20.798], [7.105, 9.625, 23.2], [7.1, 1.758, 20.118], [1.857, 6.959, 24.294], [5.406, 2.813, 20.588], [1.803, 3.816, 18.982], [5.24, 8.287, 17.274], [8.855, 0.238, 22.911], [5.489, 9.53, 18.954], [5.356, 1.71, 24.294], [8.73, 3.975, 19.115], [8.856, 1.71, 24.295], [5.355, 6.96, 24.296], [7.104, 5.813, 24.72], [1.535, 9.284, 19.077], [3.44, 10.242, 19.054], [9.088, 9.267, 18.959], [0.106, 0.562, 24.721], [1.857, 1.711, 24.294], [4.018, 6.261, 13.976], [7.094, 8.164, 13.893], [1.825, 7.863, 20.584], [7.104, 4.376, 23.195], [0.056, 9.363, 21.127], [0.107, 4.375, 23.195], [1.674, 2.092, 15.763], [7.108, 4.155, 21.115], [8.881, 6.51, 18.919], [8.831, 8.052, 20.588], [1.859, 5.489, 22.904], [0.867, 2.562, 17.498], [3.602, 8.253, 24.666], [8.855, 2.964, 22.712], [0.004, 5.236, 19.341], [1.843, 6.62, 15.464], [4.773, 1.88, 14.69], [9.851, 1.328, 17.868], [6.539, 5.4, 14.49], [0.907, 4.411, 14.417], [3.253, 0.405, 15.178], [0.119, 4.361, 17.167], [10.448, 7.96, 16.908], [8.349, 9.468, 12.539], [3.858, 6.697, 11.765], [8.832, 9.383, 15.268], [5.686, 2.973, 12.462], [3.635, 5.642, 18.794], [6.004, 0.4, 12.752], [7.236, 1.431, 17.146], [4.369, 6.284, 16.542], [3.517, 8.162, 18.279], [1.542, 6.493, 18.87], [3.194, 2.727, 11.625], [3.916, 0.396, 17.222]]}, "structure_after_r2SCAN": {"cell_angstrom": [10.5, 10.5, 30.0], "elements": "Si O O O O O O O O O Si Si O Si O O O O O Si O O Si Si Si O O Si O O O O O Si Si Si Si O O O Si O Si O O Si O Si O O O O O O O Si Si O O Si O Si Si O O Si O O O O O Si Hf Hf O Hf Hf O O O Hf O Hf O O O O O O O O O O O Hf Hf O O O O O O O O O O O Hf O O O Hf O Hf Hf O Hf O O Hf O Hf Hf O O Hf O O Hf O O Hf Hf O Hf O O O Hf O Hf O O Hf O O O Ra Ra Th O Ra Th Th O O Th O Ra O O O O O", "tags": "01001000000011111010000110011010001111010101011010101011001001100001111011121212221222222221112211222112122112121211121212221112211121211112122111111111111111111111", "positions_angstrom": [[1.001, 0.464, 6.273], [0.627, 9.145, 9.946], [0.733, 9.462, 5.646], [10.414, 1.648, 5.931], [2.02, 7.624, 11.401], [9.079, 9.995, 8.61], [3.467, 5.588, 7.485], [7.79, 6.24, 5.285], [2.524, 7.428, 5.66], [0.857, 7.606, 7.598], [3.625, 1.691, 6.737], [9.263, 5.832, 5.868], [9.315, 1.015, 12.222], [3.224, 6.685, 15.363], [7.041, 7.255, 16.349], [7.382, 2.291, 14.319], [4.931, 4.545, 10.537], [1.061, 4.887, 7.834], [3.588, 3.703, 20.884], [0.24, 6.236, 8.228], [2.949, 3.075, 7.223], [9.174, 3.035, 7.964], [0.988, 7.881, 5.995], [6.334, 5.494, 10.457], [1.929, 3.716, 11.16], [4.939, 6.402, 5.337], [7.831, 2.153, 5.907], [9.739, 1.99, 11.027], [0.158, 6.526, 9.821], [4.55, 7.909, 7.417], [5.155, 2.121, 9.919], [6.599, 3.22, 7.964], [0.977, 0.293, 7.879], [2.572, 4.368, 8.097], [6.061, 1.796, 13.603], [0.064, 10.361, 9.106], [7.206, 8.495, 15.287], [7.538, 9.188, 10.502], [10.41, 6.859, 5.275], [4.936, 8.465, 12.263], [3.802, 6.824, 6.452], [8.376, 2.562, 10.291], [9.294, 2.764, 6.341], [7.556, 4.828, 9.651], [5.089, 1.95, 6.069], [4.697, 10.021, 12.053], [2.466, 4.116, 9.67], [7.906, 3.385, 8.942], [0.384, 3.173, 11.428], [3.947, 0.714, 7.97], [3.461, 0.03, 12.933], [9.305, 6.053, 7.492], [0.123, 1.204, 9.959], [6.349, 5.993, 7.447], [5.909, 9.399, 15.75], [4.672, 3.026, 11.14], [7.565, 9.588, 8.941], [6.233, 4.165, 5.51], [9.932, 8.0, 11.996], [6.339, 5.727, 5.84], [6.504, 0.295, 8.715], [5.004, 0.671, 9.223], [0.531, 7.797, 10.832], [2.498, 0.951, 5.825], [7.126, 8.416, 7.922], [6.422, 2.822, 6.378], [9.533, 4.225, 5.615], [6.456, 5.887, 11.976], [5.686, 6.843, 9.69], [2.134, 4.948, 12.15], [4.519, 10.215, 10.43], [5.906, 7.376, 8.152], [2.0, 2.374, 20.498], [8.748, 2.448, 20.551], [10.449, 1.336, 20.643], [8.857, 6.657, 24.178], [5.452, 7.912, 20.421], [1.853, 7.911, 22.594], [3.602, 9.077, 20.895], [1.856, -0.064, 22.788], [3.606, 9.323, 23.077], [5.356, 7.911, 22.596], [7.179, 5.16, 19.373], [0.109, 5.507, 24.602], [3.606, 2.7, 24.549], [8.856, 5.184, 22.792], [0.106, 7.947, 24.55], [5.354, 2.66, 22.592], [7.102, 2.699, 24.548], [7.105, 7.949, 24.553], [3.607, 0.26, 24.602], [3.605, 6.493, 20.628], [1.778, 1.015, 18.87], [7.124, 6.52, 20.785], [3.606, 4.072, 23.077], [0.106, 9.322, 23.08], [5.563, 3.806, 18.897], [3.469, 8.286, 15.645], [0.107, 2.699, 24.547], [7.105, 0.26, 24.607], [1.856, 2.662, 22.592], [7.121, 8.998, 20.992], [0.172, 3.827, 20.898], [3.607, 5.509, 24.605], [5.732, 6.535, 18.711], [8.855, 7.911, 22.596], [5.358, -0.064, 22.788], [0.01, -0.19, 19.329], [3.874, 1.245, 20.196], [5.355, 5.186, 22.789], [0.061, 6.553, 20.667], [7.106, 9.322, 23.082], [7.101, 1.464, 20.009], [1.858, 6.656, 24.176], [5.419, 2.512, 20.486], [1.807, 3.564, 18.87], [5.125, 8.015, 17.217], [8.855, -0.065, 22.793], [5.566, 9.278, 18.804], [5.357, 1.407, 24.176], [8.735, 3.73, 19.037], [8.856, 1.407, 24.177], [5.356, 6.657, 24.178], [7.104, 5.51, 24.602], [1.516, 9.048, 18.903], [3.421, 10.028, 19.01], [9.062, 9.018, 18.843], [0.107, 0.26, 24.603], [1.857, 1.409, 24.176], [3.996, 6.184, 14.003], [7.198, 7.887, 13.787], [1.844, 7.598, 20.403], [7.105, 4.073, 23.077], [0.057, 9.082, 21.0], [0.107, 4.072, 23.077], [1.704, 1.823, 15.718], [7.099, 3.854, 21.01], [8.856, 6.256, 18.817], [8.816, 7.783, 20.459], [1.859, 5.187, 22.786], [0.852, 2.315, 17.414], [3.602, 7.95, 24.548], [8.855, 2.661, 22.594], [0.004, 4.984, 19.229], [1.687, 6.266, 15.361], [4.907, 1.693, 14.742], [9.835, 1.105, 17.815], [6.492, 5.16, 14.46], [0.734, 4.073, 14.327], [3.373, 0.183, 15.162], [0.072, 4.104, 17.07], [10.242, 7.622, 16.788], [8.316, 9.437, 12.548], [3.855, 6.625, 11.838], [8.555, 9.396, 15.301], [5.57, 2.927, 12.481], [3.633, 5.293, 18.788], [6.07, 0.357, 12.678], [7.192, 0.897, 17.134], [4.19, 6.032, 16.55], [3.574, 7.914, 18.482], [1.556, 6.229, 18.743], [3.133, 2.662, 11.542], [3.965, 0.189, 17.229]]}, "run_times": ["melt and quench of 2 cells with the learned potential PET-MAD, 64 runs (164 atoms): 2,146 to 8,077 s each on 4 vCPUs (AMD EPYC, Intel Xeon).", "r²SCAN relaxation, 128 runs (164 atoms): 296 to 2,464 s each on 16 vCPUs (AMD EPYC, Intel Xeon).", "HSE06 single point, 4 runs (164 atoms): 992 to 1,272 s each on 16 vCPUs (Intel Xeon)."]}